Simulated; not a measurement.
{"formula": "HgCd2In2Br6", "space_group": "P2/m", "property": "plasma frequency and Fermi velocity", "method": {"name": "r²SCAN+rVV10", "program": "The DFT code and BoltzTraP2 26.3.1", "known_error": "In our tests on 28 metals, its plasma frequencies missed the measured ones by 13% in the median and were mostly too high, most of all in the magnets Fe and FeSn, at 1.7 and 2.6 times the measured."}, "notes": ["BoltzTraP2 interpolated the bands from 15554 irreducible k-points. The sums over the Fermi surface are at 300 K, without spin–orbit coupling. The plasma frequency is Drude's, unscreened. All electrons are taken to have one mean free path λ, which isn't calculated. Correlations that make electrons heavier are left out."], "caution": "Some of these results are doubtful; see the notes after them.", "values": {"plasma_frequency_eV": 1.62, "rms_fermi_velocity_1e5_m_per_s": 9.07, "resistivity_times_mean_free_path_1e-16_ohm_m2": 180, "lowest_plasma_frequency_eV": 0.51, "highest_plasma_frequency_eV": 2.7, "resistivity_times_mean_free_path_along_best_axis_1e-16_ohm_m2": 67.1, "resistivity_times_mean_free_path_along_worst_axis_1e-16_ohm_m2": null}, "structure": {"cell": {"a": 7.37, "b": 5.699, "c": 8.026, "beta": 108.88}, "sites": [["Hg", "1a", 0, 0, 0], ["Cd", "2n", 0.4957, 0.5, 0.7621], ["In", "2m", 0.0974, 0, 0.3657], ["Br", "2m", 0.4682, 0, 0.7252], ["Br", "2n", 0.2259, 0.5, 0.9251], ["Br", "2n", 0.2341, 0.5, 0.4229]], "relaxed_in": "r²SCAN+rVV10", "starting_structure": "a calculated one from the Alexandria database"}, "ground_state": {"method": "r²SCAN+rVV10", "program": "dft", "energy_above_hull_meV_per_atom": 51, "magnetic_order": "none"}, "notes_on_the_results": {"notes": ["The plasma frequency is 2.70 eV along c, 0.52 normal to the bc plane and 0.51 along b, with a root mean square of 1.62. On their own k-mesh, these sums have 0.035 states per eV and atom at the Fermi level.", "The resistivity times λ is 67.1 × 10⁻¹⁶ Ω m² along c, 993 normal to the bc plane and 1300 along b, with a harmonic mean of 180. A product of over 999 isn't given as a value, since it is only rough, and the k-mesh's noise can make it far too low.", "Its free electrons move almost only along one direction. Such a metal often opens a gap by a Peierls distortion, which needs a larger cell or less symmetry than the relaxation allows.", "The remaining notes are on the crystal's structure and ground state.", "The crystal's relaxation began in space group P-1 with 11 atoms in the primitive cell, and ended within 0.03 Å of the higher symmetry of space group P2/m."]}, "run_times": {"this_property": ["r²SCAN+rVV10 single point with band energies, 23 runs (11 atoms, 150 k-points): from 21 s (bands at 122 k-points) to 2.7 min (bands at 1,836 k-points) on 16 vCPUs, summing to 24 min.", "BoltzTraP2, band interpolation and Boltzmann transport, 4 runs (11 atoms, 2 bands): from 2 s (122 irreducible k-points) to 24 s (2,522 irreducible k-points) on 4 vCPUs (Intel Xeon), summing to 32 s.", "BoltzTraP2, band interpolation and Boltzmann transport, 2 runs (11 atoms, 2 bands): 1.9 min (7,346 irreducible k-points) and 9.2 min (15,554 irreducible k-points) on 32 vCPUs (AMD EPYC).", "Together these used 12 vCPU-hours."]}}